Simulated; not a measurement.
{"formula": "CuO", "space_group": "P4_2/mmc", "property": "the electronic and static permittivities, Born charges and optical vibrations at Γ", "method": {"name": "the dielectric response, starting from the crystal as relaxed in r²SCAN", "program": "our DFT code", "run_in": "r²SCAN, with HSE06's ε∞", "as_run": ["Our DFT code calculated the vibrations at Γ and the Born charges in r²SCAN, from the forces and the Berry phases with atoms moved, for the relaxed crystal, in its magnetic order and averaged over that order's domains. Perturbation theory here doesn't take that functional with spin, so the electronic permittivity is HSE06's, on the same structure. In our tests HSE06's electronic permittivity was 5% below the measured one in MnO, and 7 to 25% below PBEsol+U's in four oxides."], "by_quantity": ["birefringence: HSE06, on the structure from r²SCAN, of the electrons alone, at long wavelengths; in size", "electronic permittivity: HSE06, on the structure from r²SCAN", "refractive index: HSE06, on the structure from r²SCAN, of the electrons alone, at long wavelengths"], "in_general": "Perturbation theory gives the electronic permittivity and, except in most magnets, the Born charges. Where it can't take the ground state's functional, another stands in. Harmonic vibrations give the ions' part. Against measurements, r²SCAN's electronic permittivity was typically 5% off (HSE06's 2%), at worst 31% high or 66% low, and the top frequency 3%. Across 120 crystals, r²SCAN's static permittivity was typically 4% off below 20, and 21% above. Our DFT code gives the electrons' response and force constants. A repeat uses VASP. Our own scripts take slopes where runs give only forces or Berry phases, impose symmetry and sum rules, find the modes, and apply Gonze and Lee's formulas."}, "notes": ["Our DFT code calculated the vibrations at Γ and the Born charges in r²SCAN, from the forces and the Berry phases with atoms moved, for the relaxed crystal, in its magnetic order and averaged over that order's domains. Perturbation theory here doesn't take that functional with spin, so the electronic permittivity is HSE06's, on the same structure. In our tests HSE06's electronic permittivity was 5% below the measured one in MnO, and 7 to 25% below PBEsol+U's in four oxides."], "structure": {"cell": {"a": 2.894, "c": 5.141}, "sites": [["Cu", "2c", 0, 0.5, 0], ["O", "2e", 0, 0, 0.25]], "relaxed_in": "r²SCAN", "starting_structure": "a measured one from the Crystallography Open Database"}, "values": {"electronic_permittivity": "5.18 (in HSE06, on the structure from r²SCAN)", "static_permittivity": 7.5, "refractive_index": "2.277 (in HSE06, on the structure from r²SCAN)", "birefringence": "0.182 (in HSE06, on the structure from r²SCAN)", "lowest_optical_vibration_at_Γ_in_cm⁻¹": "177 (in r²SCAN)", "highest_vibration_at_Γ_without_the_longitudinal_shift_in_cm⁻¹": "616 (in r²SCAN)", "highest_vibration_at_Γ_with_the_longitudinal_shift_in_cm⁻¹": 645}, "notes_on_the_results": {"notes": ["Electronic permittivity ε∞, with the ions held: 4.90 in the plane of a and b and 5.74 along c, with a mean of 5.18. Well below the gap and above the vibrations, the mean gives a refractive index of 2.277, and the birefringence is 0.182, with the higher index for a field along c.", "Born charges in e, as means over directions: Cu +1.80 (principal values +0.66, +2.06 and +2.67), O −1.80 (principal values −2.06, −1.67 and −1.67).", "Static permittivity, with the ions free and the cell held: 7.01 in the plane of a and b and 8.42 along c, with a mean of 7.48. Of the 2.30 that the ions add to the mean, 1.40 comes from the vibration at 503 cm⁻¹ (kinetic energy 75% O and 25% Cu) and 0.89 from that at 533 cm⁻¹ (80% O and 20% Cu). The polar vibrations' mean frequency, weighted by what each adds and taken over inverse squares, is 514 cm⁻¹.", "Optical vibrations at Γ, without the longitudinal shift, in cm⁻¹: 177* (×2), 314, 317 (×2), 503* (×2), 533*, 616. Those marked * are infrared-active. The lowest one's kinetic energy is 95% Cu, and the highest one's 100% O. With the field that a long polar wave brings, the highest frequency in any direction is 645 cm⁻¹, and that vibration's kinetic energy is 80% O and 20% Cu.", "For comparison, the crystal was relaxed again and calculated wholly in PBEsol, with a U of 7 eV on Cu. Its volume there is 1.0% larger. That gives a mean electronic permittivity of 8.52 and a static one of 10.7, with the lowest vibration at 165 cm⁻¹."]}, "run_times": {"this_calculation": ["Our DFT code, r²SCAN finite-difference Γ-point phonons with their ground state (8 atoms, 243 k-points, spin-polarised): 5.3 min on 16 vCPUs (AMD EPYC).", "Our DFT code, r²SCAN single point with Berry-phase polarisation, 13 runs (8 atoms, 9×9×9 k-mesh, spin-polarised): 25 s to 2.4 min each on 16 vCPUs, summing to 17 min.", "Our DFT code, HSE06 single point (8 atoms, 120 k-points, spin-polarised): 16 s on 16 vCPUs (AMD EPYC).", "Our DFT code, HSE06 DFPT permittivity and Born charges with their ground state (8 atoms, 120 k-points, spin-polarised): 7.1 h on 16 vCPUs (AMD EPYC).", "Our DFT code, PBEsol+U single point, 5 runs (8 atoms, spin-polarised): from 6 s (60 k-points, light settings) to 20 s (480 k-points) on 4 vCPUs (AMD EPYC), summing to 49 s.", "Our DFT code, PBEsol+U search for the lowest filling of the orbitals, 2 runs (8 atoms, 32 k-points, spin-polarised, light settings): 4 s each on 4 vCPUs (AMD EPYC).", "Our DFT code, PBEsol+U relaxation, 2 runs (8 atoms, spin-polarised): 6 s (200 k-points, 6 steps) and 9 s (480 k-points, 2 steps) on 16 vCPUs (AMD EPYC).", "Our DFT code, PBEsol+U single point with band energies (8 atoms, 480 k-points, bands at 350 k-points, spin-polarised): 13 s on 16 vCPUs (AMD EPYC).", "Our DFT code, PBEsol+U single point with band energies (8 atoms, 480 k-points, bands at 34 k-points, spin-polarised): 23 s on 4 vCPUs (AMD EPYC).", "Our DFT code, PBEsol+U DFPT Γ-point phonons, permittivity and Born charges with their ground state (8 atoms, 243 k-points, 400-point k-mesh for the field's response in a reduced basis, spin-polarised): 3.5 min on 16 vCPUs (AMD EPYC).", "Together these used 120 vCPU-hours."]}}